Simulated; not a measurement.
{"formula": "BaAsSe3", "space_group": "P2_1/c", "property": "electric field gradients and quadrupole couplings", "method": {"name": "r²SCAN+rVV10", "program": "dft", "known_error": "In our tests on 74 crystals, 83 quadrupole couplings of various elements lay typically 10% from the measured ones, and within 25% four times in five, though small ones can be far off."}, "notes": ["The gradients are for atoms at rest. Vzz is the tensor's principal value of largest size. A coupling is the size of eQVzz/h, for the isotope's tabulated quadrupole moment Q (Stone, IAEA, INDC(NDS)-0833, 2021). A site's number counts its element's sites in the structure's order.", "The remaining notes are on the crystal's structure and ground state.", "The gap in r²SCAN+rVV10 is typically 20 to 30% too narrow, by our tests."], "caution": "Some of these results are doubtful; see the notes after them.", "structure": {"cell": {"a": 7.187, "b": 8.158, "c": 12.392, "beta": 124.15}, "sites": [["Ba", "4e", 0.207, 0.1025, 0.2495], ["As", "4e", 0.1257, 0.614, 0.067], ["Se", "4e", 0.1269, 0.1938, 0.9536], ["Se", "4e", 0.2936, 0.7083, 0.965], ["Se", "4e", 0.3602, 0.5047, 0.2722]], "relaxed_in": "r²SCAN+rVV10", "starting_structure": "a calculated one from the Alexandria database"}, "values": {"sites": {"Ba": {"Vzz_1e21_V_per_m2": -3.86, "asymmetry": 0.13, "isotope": "137Ba", "quadrupole_coupling_size_MHz": 22.0, "highest_NQR_line_MHz": 11.0}, "As": {"Vzz_1e21_V_per_m2": -0.76, "asymmetry": 0.89, "Vzz_axis": "at 21° to its shortest bond (to Se)", "isotope": "75As", "quadrupole_coupling_size_MHz": 5.72, "highest_NQR_line_MHz": 3.21}, "Se1": {"Vzz_1e21_V_per_m2": 49.5, "asymmetry": 0.03}, "Se2": {"Vzz_1e21_V_per_m2": 50.8, "asymmetry": 0.13}, "Se3": {"Vzz_1e21_V_per_m2": 50.1, "asymmetry": 0.06}}}, "ground_state": {"method": "r²SCAN+rVV10", "program": "dft", "energy_above_hull_meV_per_atom": 11, "magnetic_order": "none"}, "notes_on_the_results": {"notes": ["By Löwdin's projections, As's p orbital along the axis of Vzz holds 0.97 electrons, and the two across it 0.99 each on average. These counts move charge from anions to cations, so they compare only between sites with like neighbours, and to about 0.03 electron. In our tests an imbalance of under 0.2 electron followed the gradient poorly.", "Where the asymmetry is near 1, Vzz's sign and axis say little."]}, "run_times": {"this_property": ["r²SCAN+rVV10 single point with electric field gradients (20 atoms, 72 k-points): 20 s on 16 vCPUs (AMD EPYC).", "r²SCAN+rVV10 single point (20 atoms, 72 k-points): 33 s on 16 vCPUs (AMD EPYC).", "Together these used 14 vCPU-minutes."]}}